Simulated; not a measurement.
{"formula": "W2Ir2PtB5", "space_group": "Imm2", "property": "electric field gradients and quadrupole couplings", "method": {"name": "r²SCAN", "program": "dft", "known_error": "These runs use's own PAW data, which differ from the ground state's."}, "notes": ["The gradients are for atoms at rest. Vzz is the tensor's principal value of largest size. A coupling is the size of eQVzz/h, for the isotope's tabulated quadrupole moment Q (Stone, IAEA, INDC(NDS)-0833, 2021). A site's number counts its element's sites in the structure's order.", "Spin–orbit coupling is left out, which can move the gradients at and beside W, Ir and Pt. In our tests it moved some heavy elements' by next to nothing, and Bi's in Bi₂Se₃ by over half.", "We haven't compared a gradient at W and Pt with measurement, so the known error doesn't cover it."], "structure": {"cell": {"a": 2.89, "b": 15.791, "c": 4.719}, "sites": [["W", "4d", 0, 0.3468, 0], ["Ir", "4d", 0, 0.0954, 0.0019], ["Pt", "2a", 0, 0, 0.4973], ["B", "2b", 0, 0.5, 0.6376], ["B", "4d", 0, 0.2215, 0.2012], ["B", "4d", 0, 0.2209, 0.8001]], "relaxed_in": "r²SCAN", "starting_structure": "a calculated one, made by putting other elements into a structure from the Materials Project or the Crystallography Open Database and relaxing it with the learned potential PET-OMat"}, "values": {"sites": {"W": {"Vzz_1e21_V_per_m2": 11.2, "asymmetry": 0.29}, "Ir": {"Vzz_1e21_V_per_m2": 13.6, "asymmetry": 0.63, "Vzz_axis": "along a", "isotope": "191Ir", "quadrupole_coupling_size_MHz": 268, "highest_NQR_line_MHz": 143}, "Pt": {"Vzz_1e21_V_per_m2": -16.2, "asymmetry": 0.65}, "B1": {"Vzz_1e21_V_per_m2": 0.79, "asymmetry": 0.17, "isotope": "11B", "quadrupole_coupling_size_MHz": 0.78, "highest_NQR_line_MHz": 0.392}, "B2": {"Vzz_1e21_V_per_m2": 0.67, "asymmetry": 0.62, "isotope": "11B", "quadrupole_coupling_size_MHz": 0.661, "highest_NQR_line_MHz": 0.351}, "B3": {"Vzz_1e21_V_per_m2": 0.71, "asymmetry": 0.48, "isotope": "11B", "quadrupole_coupling_size_MHz": 0.698, "highest_NQR_line_MHz": 0.362}}}, "ground_state": {"method": "r²SCAN", "program": "dft", "energy_above_hull_meV_per_atom": 17, "magnetic_order": "none"}, "notes_on_the_results": {"notes": ["By Löwdin's projections in the DFT code, Ir's d orbitals hold 7.79 electrons, and dxy + dx²−y² − (dxz + dyz)/2 − dz² is +0.03, with z along the axis of Vzz. These counts move charge from anions to cations, so they compare only between sites with like neighbours, and to about 0.03 electron. A positive imbalance makes Vzz more positive, but uneven p orbitals, which aren't counted, often outweigh it.", "The gradient at Pt is what is left of large parts that cancel.", "The gradient at Ir is less sure than the known error says.", "At W, Pt, B1, B2 and B3, a coarser mesh of k-points may change the gradient by up to a quarter, or by 0.04 × 10²¹ V/m² where it is small."]}, "run_times": {"this_property": ["r²SCAN single point with electric field gradients (10 atoms, 3,840 k-points): 3.0 min on 4 vCPUs (Intel Xeon).", "r²SCAN single point with electric field gradients on a coarser k-mesh as a check (10 atoms, 1,875 k-points): 45 s on 4 vCPUs (Intel Xeon).", "r²SCAN single point (10 atoms, 972 k-points): 48 s on 4 vCPUs (AMD EPYC).", "Together these used 18 vCPU-minutes."]}}